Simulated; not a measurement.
{"formula": "Ba4HfTi3O12", "space_group": "I4mm", "property": "barrier to an ion's migration", "of": {"ion": "Ba", "charge": 2, "mechanism": "interstitial", "path": "the easiest"}, "method": {"name": "r²SCAN in a supercell, on paths from nudged elastic bands in the learned potential PET-OMat", "program": "The DFT code, with UPET 0.3.1 and ASE 3.30 for the paths", "known_error": "For insulators' own interstitials we have compared only four barriers with measurements, and plain r²SCAN was 0.2 to 0.4 eV too low for F in three fluorites, and 0.06 for Ag in AgBr."}, "notes": ["The barrier is the least energy, above the lowest form of one isolated interstitial, at which the hops that were found join into an endless path. The energy to make the interstitial, its binding to other defects, and zero-point motion are left out.", "Each energy has its own size correction, for the strain between the defect and its periodic copies, which the potential finds in a cell of 320 atoms.", "Within one search, any second potential only recalculates the energies, with no atom moved, and its figures aren't given here.", "The search follows a limited number of forms and hops, and can miss a lower path.", "Fixed settings of the search for hops, unless a run says otherwise: BFGS relaxes the defect's forms to 0.015 eV/Å or for 150 steps, whichever comes first. A band starts with 5 to 9 images between its ends, and has springs of 1 eV/Å² and the improved tangent. FIRE moves it to 0.3 eV/Å or for 25 steps, and then, with its top image climbing and looser limits for the others, to 0.04 eV/Å or for 80 steps. A band that passes a resting place is split there. A top image that hasn't settled is then moved on its own, by BFGS. A hop is given up if its ends relax to other places, if over 0.12 eV/Å is left on its top image, or if an atom jumps over 2.2 Å between images. In a larger cell BFGS relaxes each form and saddle to 0.01 eV/Å or for 110 steps, with a saddle kept from moving along its band. Any band still running 120 minutes into the search is stopped, and so is any relaxation at 180 minutes.", "Fixed settings of DFT's correction of a hop: it takes up to 10 quasi-Newton steps, which start from the potential's force constants and move no atom over 0.2 Å. They end once the next is predicted to change the energy by under 0.02 eV, or 0.06 after the last that is allowed, and that change is added. A saddle whose first forces reach 0.15 eV/Å (rms) is also tested by a step off it, if any step is left.", "The values leave out spin–orbit coupling.", "The remaining notes are on the crystal's structure and ground state.", "The gap in r²SCAN is typically 20 to 30% too narrow, by our tests."], "caution": "Some of these results are doubtful; see the notes after them.", "structure": {"cell": {"a": 8.061, "c": 8.185}, "sites": [["Ba", "8c", 0.2493, 0.2493, 0], ["Hf", "2a", 0, 0, 0.2527], ["Ti", "2a", 0, 0, 0.7507], ["Ti", "4b", 0, 0.5, 0.2377], ["O", "2a", 0, 0, 0.0001], ["O", "2a", 0, 0, 0.5129], ["O", "4b", 0, 0.5, 0.0154], ["O", "8d", 0.2496, 0, 0.7557], ["O", "8d", 0.2574, 0, 0.2584]], "relaxed_in": "r²SCAN", "starting_structure": "an ordered model of a disordered alloy, made by putting other elements into a structure from the Materials Project or the Crystallography Open Database and relaxing it with the learned potential PET-OMat"}, "values": {"barrier_eV": 0.11, "path_crosses_the_crystal": "along c", "hops_calculated_in_DFT": [{"between": "form D and form C", "length_Å": 1.32, "saddle_above_the_lowest_form_eV": 0.11}, {"between": "form D and form C", "atoms_move_by_Å": [1.37, 1.29], "saddle_above_the_lowest_form_eV": 0.11}], "energy_above_the_lowest_form_eV": {"form B": 0.0, "form D": 0.02, "form A": 0.03, "form C": 0.11}, "size_correction_in_the_barrier_eV": 0.0, "by_the_learned_potential_alone": {"barrier_eV": 0.11, "energies_along_the_limiting_hop_without_size_correction_eV": [0.01, 0.03, 0.1, 0.06, 0.03, 0.02, 0.01], "limiting_hop_bows_by_Å": 0.0}}, "ground_state": {"method": "r²SCAN", "program": "dft", "energy_above_hull_meV_per_atom": 8, "magnetic_order": "none"}, "notes_on_the_results": {"notes": ["The supercell has 80 atoms and repeats every 11.4 Å, with the crystal's lattice held. The interstitial is made by adding Ba²⁺, against a uniform background charge, so no polaron goes with it. PET-MAD was tried first, but didn't reach the saddle of a hop that might decide the barrier.", "The potential's own values, the hops' lengths and the size corrections come from structures that the learned potential PET-OMat relaxed and DFT didn't. The potential was trained on PBE, and has no notion of charge.", "In PET-OMat the perfect supercell is slightly unstable: relaxed from small random shifts, its atoms end up to 0.13 Å from their sites, and its energy falls by 2.9 meV per atom, or 0.23 eV in all. The hops are those of the distorted supercell, with one of each kind standing for the rest.", "As the potential relaxes it, without DFT, the interstitial can rest in several forms. Form A is at (0.23, 0.50, 0.10), with 3 O at 2.26 to 2.43 Å, 1 more O at 2.75 Å and 2 Ti at 2.76 to 2.89 Å (1 atom of O has moved 1.1 Å). Form B, which is 0.01 eV higher, is at (0.04, 0.32, 0.96), with 4 O at 2.26 to 2.55 Å, 1 more O at 2.66 Å and 3 Ti at 2.74 to 3.17 Å. Form C, which is 0.07 eV higher, is a pair of Ba atoms 2.69 Å apart, in place of one on a site of Ba. Form D, which is 0.03 eV higher, is at (0.20, 0.20, 0.81), with 4 O at 2.27 to 2.52 Å, 1 more O at 2.67 Å and 3 Ti at 2.79 to 3.13 Å.", "The limiting hop runs uphill nearly all the way, so the barrier is the interstitial's own energy at its upper end, from which it has next to no barrier against falling back. The path that was followed crosses the crystal along c. With other hops, which only the potential followed here and puts no higher than the limiting one, a path crosses the crystal in all three directions. As the potential relaxes it, form B has equivalent places 0.6 Å apart, which the search counts as one. No saddle was sought for the step between them, so if the path needs that step, the barrier may be higher.", "Where the potential has the limiting hop's saddle, the Ba that moves farthest has 5 O at 2.42 to 2.64 Å, 3 more O at 3.00 to 3.16 Å and 3 Ti at 3.17 to 3.26 Å (of the other atoms the nearest is Ba, at 2.85 Å). On the site that it leaves, its nearest O are 12 at 2.83 to 2.92 Å. If its nearest O at the saddle had stayed where they are in the perfect crystal, they would be 2.28 to 2.69 Å away.", "On the potential's interstitial and saddle, r²SCAN found forces of 0.27 eV/Å (rms). Relaxing them in r²SCAN moved atoms by up to 0.10 Å. That took 1 step for the interstitial and 1 step for the saddle.", "No barrier is given for all three directions, since the search in the learned potential failed to reach the saddle of a hop that may decide the barrier, and a second search, in PET-OMat, gave no sound path either."]}, "run_times": {"this_property": ["The learned potential PET-MAD, relaxations and nudged elastic bands for an interstitial's hops (81 atoms, at least 6 paths, minima and saddles relaxed again with 321 atoms): 32 min on 16 vCPUs (Intel Xeon).", "The learned potential PET-OMat, relaxations and nudged elastic bands for an interstitial's hops (81 atoms, at least 6 paths, minima and saddles relaxed again with 321 atoms): 18 min on 16 vCPUs (AMD EPYC).", "The learned potential PET-OMat, finite-difference Hessian to precondition DFT's steps, 6 runs (81 atoms): 42 to 48 s each on 4 vCPUs (Intel Xeon), summing to 4.5 min.", "r²SCAN single point, 18 runs (81 atoms, 1 k-point, charged cell): 18 to 33 s each on 4 vCPUs (AMD EPYC), summing to 8.2 min.", "Together these used 14 vCPU-hours."]}}